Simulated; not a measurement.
{"title": "Cl• breaking the Si–Ge dimer bond of (*Ge)₂(*GeCl)SiCl, from the Si side, on Si₀.₅Ge₀.₅(100)-(2×1), with one Cl on each dimer atom, at site 4", "sort": "a radical's attack on a dimer bond", "process": "chemical etching, by neutral molecules or atoms in a vacuum, with no ions, light or solvent", "equation": "(*Ge)₂(*GeCl)SiCl + Cl(g) → (*Ge)₂SiCl₂ + *GeCl•", "notation": "A star marks an atom that is bound to the rest of the solid, a dot a dangling bond, and (g) one molecule or atom in the gas.", "surface": "Si₀.₅Ge₀.₅(100)-(2×1), with one Cl on each dimer atom.", "molecules": ["Cl, chlorine atom"], "series": [{"series": "A radical breaks one of a surface atom's bonds (the surface: Si₀.₅Ge₀.₅(100)-(2×1), with one Cl on each dimer atom; the site: 4; the bond: to *GeCl (a dimer bond); the atom's end groups: Cl; the atom's bonds to the solid: 3; the atom that the radical attacks: the reacting one)", "what_changes": "the etchant", "here": "Cl"}, {"series": "A radical breaks one of a surface atom's bonds (the etchant: Cl; the surface: Si₀.₅Ge₀.₅(100)-(2×1), with one Cl on each dimer atom; the site: 4; the atom's end groups: Cl; the atom's bonds to the solid: 3; the atom that the radical attacks: the reacting one; the kind of bond: one to the solid)", "what_changes": "the bond", "here": "to *GeCl (a dimer bond)"}, {"series": "A radical breaks one of a surface atom's bonds (the etchant: Cl; the atom's end groups: Cl; the atom's bonds to the solid: 3; the atom that the radical attacks: the reacting one; the kind of bond: one to the solid)", "what_changes": "the surface and its site, and where an atom has unlike bonds the one that breaks", "here": "Si₀.₅Ge₀.₅(100)-(2×1), with one Cl on each dimer atom; site 4; (*Ge)₂(*GeCl)SiCl; bond to *GeCl (a dimer bond)"}, {"series": "A radical breaks one of a surface atom's bonds (the etchant: Cl; the surface: Si₀.₅Ge₀.₅(100)-(2×1), with one Cl on each dimer atom; the site: 4; the atom's end groups at first: Cl; the atom that the radical attacks: the reacting one; the kind of bond: one to the solid; the earlier steps' gas: Cl₂)", "what_changes": "the number of earlier steps on that atom, and where an atom has unlike bonds the one that breaks", "here": "0, (*Ge)₂(*GeCl)SiCl, bond to *GeCl (a dimer bond)"}, {"series": "A radical breaks one of a surface atom's bonds (the etchant: X; the surface: Si₀.₅Ge₀.₅(100)-(2×1), with one X on each dimer atom; the site: atom 53, (*Ge)₂(*GeX)SiX; the bond: to *GeX (a dimer bond); the atom's end groups: X; the atom's bonds to the solid: 3; the atom that the radical attacks: the reacting one)", "what_changes": "the halogen X", "here": "Cl"}], "method": {"slab": "The slab was cut from the bulk crystal, with 7 atomic layers and an H-capped back. The lowest 2 layers and their H are held. For this record DFT relaxed all but the 32 held atoms of the slab's 80 (Ge₂₈Si₂₈H₁₆Cl₈), in a periodic cell of 11.07 by 11.07 Å at 90° (1.22 nm²) that is 27.5 Å high.", "dft": "Plane-wave PAW DFT, with a cutoff of 510 eV (around which the plane waves fade out), a 2×2 mesh of k-points shifted from Γ by 0.5 and 0.5 of a step, Gaussian smearing of 0.01 eV and a dipole correction. Each gas is one molecule in a box, at the same cutoff. Structures were converged on r²SCAN+rVV10's own forces, to 0.03 eV/Å unless a doubt says otherwise, by our optimiser, in which a learned potential only chooses the next point. Each energy is then a single point with a search for lower electronic states, magnetic ones included. The values in HSE06-D3(BJ), rev-vdW-DF2 and RPBE are such single points on r²SCAN+rVV10's structures, and not those methods' own minima or saddles. RPBE has no dispersion term, so can put a state that dispersion binds, as it does a large adsorbed molecule, far too high.", "search": "Paths were searched with the potential PET-MAD (PET-MAD-S 1.6, learned from r²SCAN without spin), with D3(BJ) added. From 1 choice of reacting atoms it relaxed 95 poses with the bonds half made, tried to climb from 2 of them to saddles, and drove the bonds from 10 other starts, and found 10 paths, repeats included. The lowest paths, if any, were then tried in DFT. Each saddle has a negative curvature in DFT, and was followed down on both sides. A lower path, or another reaction altogether, may exist. Beside those counts, a second search from 21 new starts, with another learned potential, offered DFT no further path. Paths that begin after some other reaction were refused. The lowest product was also sought by a second search, from new starts. Products with no other broken bond were also sought from every side of the bond. DFT also relaxed an adsorbed form that an earlier search had met on this surface, for this step or another. That gave the adsorbed complex, in which the gas lies 5.2 Å from the nearest of the surface's reacting atoms. DFT's best path from those searches strayed from the named mechanism, with its top at -1.17 eV from the reactants apart in r²SCAN+rVV10. In a further try DFT led the etchant to the bond along 5 open lines, which PET-MAD had helped to choose. On a line, one of the etchant's atoms was held near points 0.2 Å apart while the rest relaxed roughly, and was then let go. Saddles were sought freely from the humps of any line that ended as asked. Of 5 starts, 1 gave the step's new bonds with no other change, and 4 took the etchant to another atom or bond. The path that is given came from that try.", "clusters": "A value “on a cluster” is the slab's in HSE06-D3(BJ), plus the named method's less HSE06-D3(BJ)'s on H12Cl3Ge5Si4, which is cut from each structure around the reacting atoms, with H on its 12 cut bonds. A gas is its own cluster. Those runs are the DFT code's, all-electron and scalar-relativistic, with the functionals in x2c-TZVPPall with added diffuse functions, and with no counterpoise correction. Whatever the cluster leaves out, such as most of a molecule's binding by dispersion, stays the hybrid's. As a test of the cut, the change from r²SCAN+rVV10 to HSE06-D3(BJ) in the reaction energy differs by 0.02 eV between cluster and slab, or 1% of that value.", "zero_point_terms": "They are harmonic, from the vibrations of 9 atoms at and around the reacting bonds, with all the others held.", "warnings": "The optimiser's points go through the program's interface for dynamics, which can warn of a trajectory's energy whenever the search jumps to an unrelated structure. A real change of electronic state at a given structure shows against its single point, and is then listed as a doubt."}, "known_errors": ["For five abstractions of H from silanes and germane by H or Br atoms in the gas, whose measured activation energies are 0.03 to 0.22 eV, r²SCAN+rVV10 and HSE06-D3(BJ) gave no barrier, and CCSD(T) on r²SCAN+rVV10's paths was 67% too low, so all missed our mark. The highest step of one atom's removal didn't predict the measured activation energies of eight whole etches of Si and SiO₂, and missed our mark. Three of those, all by halogens or their atoms, had a stage for which no path to a stable product was found, and the other five were off by 0.8 eV on average (about 80%).", "In a random 44 steps with a whole barrier, a harder search from another seed moved that by a mean 0.04 eV (3%), and lowered no highest saddle by over 0.05 eV, but in two it found only a barrier 0.3 or 0.5 eV (5 or 48%) higher. Of eight with a partial or stray path, it lowered one by 1.05 eV (75% of those barriers' mean). Of 11 with no barrier, it gave a saddle in one. ", "Energies are electronic ones, extrapolated to no smearing, with no zero-point, thermal or entropy terms and no spin–orbit coupling. They hold for this slab and coverage, and the slab's size wasn't varied for this case.", "A radical's barrier depends on the side from which it comes, and even a harder search can miss the best side. "], "doubts": ["Semilocal DFT spreads an unpaired electron too widely, which usually lowers a radical's barriers, and can remove them.", "Spin–orbit coupling is left out. It lowers a free halogen atom more than a bound one, so energies from the gas are too low, slightly for Cl and most for I.", "The alloy is one random arrangement, with each layer half Ge and every dimer Si–Ge, whereas Ge gathers at a real face.", "Some of these results are doubtful; see the notes after them."], "reacting_bonds": {"mechanism_searched": "The radical binds to the reacting Si atom, and the bond parts. An attack on the bond's other atom is another step.", "site_and_mechanism": "directly", "bonds_to_form": ["Si53–Cl81"], "bonds_to_break": ["Si53–Ge50"]}, "outcome": "One saddle was found on the path. The etchant is already bound at the path's start. DFT had led it there from the gas along one line, which rose by no more than 0.06 eV. A free etchant may well be drawn to another atom first.", "values": [{"quantity": "barrier", "definition": "The energy of the saddle less that of the path's start.", "eV": {"r²SCAN+rVV10": 0.02, "HSE06-D3(BJ)": -0.02, "rev-vdW-DF2": 0.07, "RPBE": 0.1, "ωB97M-V on a cluster": null}, "agreement": "The slab's 3 methods with dispersion lie on both sides of zero, and span 0.09 eV.", "zero_point_term_to_add_eV": {"r²SCAN+rVV10": -0.01}}, {"quantity": "saddle's energy from the gas", "definition": "The energy of the saddle less that of the reactants apart. It's negative where the saddle lies below the gas's level.", "eV": {"r²SCAN+rVV10": -1.6, "HSE06-D3(BJ)": -1.41, "rev-vdW-DF2": -1.74, "RPBE": -0.97, "ωB97M-V on a cluster": -1.3}, "agreement": "The slab's 3 methods with dispersion agree on the sign, and span 0.33 eV, or 21% of r²SCAN+rVV10's value. RPBE, without dispersion, has the same sign as r²SCAN+rVV10.", "zero_point_term_to_add_eV": {"r²SCAN+rVV10": 0.01}}, {"quantity": "reverse barrier, for a part of the step", "definition": "The energy of the saddle less that of the path's end.", "eV": {"r²SCAN+rVV10": 0.32, "HSE06-D3(BJ)": 0.46, "rev-vdW-DF2": 0.14, "RPBE": 0.12, "ωB97M-V on a cluster": 0.62}, "agreement": "The slab's 3 methods with dispersion span 0.32 eV, or 100% of r²SCAN+rVV10's value.", "zero_point_term_to_add_eV": {"r²SCAN+rVV10": -0.02}}, {"quantity": "adsorption energy", "definition": "The energy of the adsorbed complex less that of the reactants apart. It's negative where the gas binds, before it reacts. Only places near the reacting sites were searched.", "eV": {"r²SCAN+rVV10": -0.32, "HSE06-D3(BJ)": -0.24, "rev-vdW-DF2": -0.44, "RPBE": -0.12, "ωB97M-V on a cluster": -0.22}, "agreement": "The slab's 3 methods with dispersion agree on the sign, and span 0.20 eV, or 62% of r²SCAN+rVV10's value. RPBE, without dispersion, has the same sign as r²SCAN+rVV10.", "zero_point_term_to_add_eV": {"r²SCAN+rVV10": 0.01}}, {"quantity": "reaction energy", "definition": "The energy of the path's end less that of the reactants apart. It's negative where the step releases energy. The product is the minimum in which this path ends, and may not be the lowest.", "eV": {"r²SCAN+rVV10": -1.91, "HSE06-D3(BJ)": -1.86, "rev-vdW-DF2": -1.88, "RPBE": -1.08, "ωB97M-V on a cluster": -1.93}, "agreement": "The slab's 3 methods with dispersion agree on the sign, and span 0.05 eV, or 3% of r²SCAN+rVV10's value. RPBE, without dispersion, has the same sign as r²SCAN+rVV10.", "zero_point_term_to_add_eV": {"r²SCAN+rVV10": 0.03}}], "notes": ["A separate search over sites and conformers found no product of this equation alone that lies more than 0.05 eV below this path's.", "In HSE06-D3(BJ) the atoms' moments differ much from r²SCAN+rVV10's in the path's start.", "ωB97M-V on a cluster gave no energy for the path's start. A closed shell or a doublet on the cluster can't stand for the slab's spin."], "states": {"about": "All of these are r²SCAN+rVV10's, unless a key names another method. An atom's number is its place in the cell, and a bonded neighbour is any atom within about 1.3 times the sum of the covalent radii, which at a saddle can be a mere contact. Energies count from the surface before the step, with any arriving gas far away. An imaginary wavenumber is from DFT's curvature along a direction that the optimiser's model gave, so its size is a lower limit. Bader's charges are left out where their basins were doubtful, and on a slab with covalent bonds between like atoms, where their signs can mislead. Löwdin's are on another scale, and are too positive by the electrons that their orbitals miss, as their mean shows. Atoms' moments are Hirshfeld's. A slab's gap and edges are those of the whole thin slab at its k-points, surface states and underside included, so they aren't the material's own. Those points omit Γ, so they can overstate even the slab's gap, and serve only to compare states. The dipole is the whole cell's, and is positive where its positive end is on top.", "in_order": [{"state": "the surface before the step", "is": "a minimum", "lengths_Å": {"Si53–Ge50": 2.46}, "bonded_neighbours_Å": {"Ge50": "Cl74 2.16, Si47 2.40, Si42 2.41, Si53 2.46", "Si53": "Cl77 2.04, Ge46 2.38, Ge45 2.39, Ge50 2.46"}, "loewdin_charges_e": {"Ge50": 0.25, "Si53": 0.45, "mean of all atoms": 0.04}, "gap_eV": {"r²SCAN+rVV10": 1.48, "HSE06-D3(BJ)": 1.89}, "band_edges_from_the_vacuum_eV": {"r²SCAN+rVV10": {"highest_filled": -6.31, "lowest_empty": -4.83}, "HSE06-D3(BJ)": {"highest_filled": -6.61, "lowest_empty": -4.71}}, "dipole_e_Å": -0.9}, {"state": "the arriving gas", "is": "an atom of Cl", "bonded_neighbours_Å": {"Cl81": "none"}, "loewdin_charges_e": {"Cl81": 0.01, "mean of all atoms": 0.01}, "moments_muB": {"molecule": 1.0, "Cl81": 1.0}}, {"state": "the adsorbed complex", "is": "a minimum off the path, the lowest that was found with the gas whole, which may lie at another site", "energy_eV": -0.32, "lengths_Å": {"Cl81–Cl80": 2.72, "Cl81–Cl73": 3.51}, "bonded_neighbours_Å": {"Cl73": "Si49 2.04", "Cl80": "Ge56 2.19", "Cl81": "none"}, "loewdin_charges_e": {"Cl73": -0.14, "Cl80": -0.11, "Cl81": -0.18, "mean of all atoms": 0.04}, "moments_muB": {"cell": 1.0, "Cl81": 0.75, "Cl80": 0.16}, "gap_eV": {"r²SCAN+rVV10": 0.32, "HSE06-D3(BJ)": 0.9}, "dipole_e_Å": -1.15}, {"state": "the path's start", "is": "a minimum", "energy_eV": -1.62, "lengths_Å": {"Si53–Cl81": 2.11, "Si53–Ge50": 2.51}, "bonded_neighbours_Å": {"Ge50": "Cl74 2.17, Si47 2.38, Si42 2.44, Si53 2.51", "Si53": "Cl77 2.08, Cl81 2.11, Ge45 2.45, Ge50 2.51, Ge46 2.77", "Cl81": "Si53 2.11"}, "loewdin_charges_e": {"Ge50": 0.25, "Si53": 0.61, "Cl81": -0.21, "mean of all atoms": 0.04}, "gap_eV": {"r²SCAN+rVV10": 0.0, "HSE06-D3(BJ)": 0.42}, "dipole_e_Å": -0.96}, {"state": "the saddle", "is": "a saddle", "energy_eV": -1.6, "lengths_Å": {"Si53–Cl81": 2.1, "Si53–Ge50": 2.66}, "angles_deg": {"Ge50–Si53–Cl81": 83}, "imaginary_wavenumber_per_cm": 52, "bonded_neighbours_Å": {"Ge50": "Cl74 2.17, Si47 2.38, Si42 2.44, Si53 2.66", "Si53": "Cl81 2.10, Cl77 2.12, Ge45 2.41, Ge46 2.62, Ge50 2.66", "Cl81": "Si53 2.10"}, "loewdin_charges_e": {"Ge50": 0.26, "Si53": 0.59, "Cl81": -0.19, "mean of all atoms": 0.04}, "moments_muB": {"cell": 1.0, "Ge46": 0.2, "Ge50": 0.13}, "gap_eV": {"r²SCAN+rVV10": 0.2, "HSE06-D3(BJ)": 0.49}, "dipole_e_Å": -0.96}, {"state": "the path's end", "is": "a minimum", "energy_eV": -1.91, "lengths_Å": {"Si53–Cl81": 2.06, "Si53–Ge50": 3.45}, "bonded_neighbours_Å": {"Ge50": "Cl74 2.15, Si47 2.37, Si42 2.38", "Si53": "Cl77 2.05, Cl81 2.06, Ge46 2.38, Ge45 2.39", "Cl81": "Si53 2.06"}, "loewdin_charges_e": {"Ge50": 0.24, "Si53": 0.68, "Cl81": -0.14, "mean of all atoms": 0.04}, "moments_muB": {"cell": 1.0, "Ge50": 0.43}, "gap_eV": {"r²SCAN+rVV10": 0.87, "HSE06-D3(BJ)": 1.25}, "dipole_e_Å": -0.87}]}, "structures": {"about": "Positions in Å of the reacting groups and the atoms that hold them, with the vacuum along +z. The minima and saddles are r²SCAN+rVV10's. The slab is periodic in its plane, so two bonded atoms may be printed a cell apart.", "the path's start": "Si42 7.02 6.84 13.92; Ge45 9.68 4.24 13.95; Ge46 12.24 6.93 13.92; Si47 9.80 9.67 13.85; Ge50 8.86 7.90 15.13; Si53 10.32 5.91 15.62; Cl74 8.08 8.78 16.94; Cl77 12.06 5.49 16.68; Cl81 8.98 5.47 17.20", "the saddle": "Si42 7.02 6.83 13.88; Ge45 9.67 4.21 13.91; Ge46 12.28 7.01 13.89; Si47 9.80 9.69 13.84; Ge50 8.88 7.88 15.07; Si53 10.55 5.84 15.45; Cl74 8.12 8.73 16.91; Cl77 12.35 5.09 16.26; Cl81 9.42 5.59 17.21", "the path's end": "Si42 6.92 6.84 13.82; Ge45 9.64 4.22 13.86; Ge46 12.34 6.99 13.93; Si47 9.78 9.70 13.85; Ge50 8.59 8.03 15.03; Si53 11.00 5.57 15.29; Cl74 7.84 8.79 16.90; Cl77 12.34 4.26 16.12; Cl81 10.11 6.29 17.01"}, "notes_on_the_results": {"doubts": ["In the path's start the total moment doesn't fit the number of electrons, since levels are partly filled over the k-points. That is no true spin state of one reacting site.", "The program warned of the electronic state or energy of the saddle (changed spin)."]}, "run_times": ["search for the step's paths with the learned potential PET-MAD and D3(BJ) (81 atoms): 671 s on 16 vCPUs (AMD EPYC).", "starts for a second search with the learned potential PET-MAD and D3(BJ) (81 atoms): 147 s on 8 vCPUs (Intel Xeon).", "searches for saddles and their ends with a learned potential, and not DFT (81 atoms): 27 s on one shared H100.", "r²SCAN+rVV10 relaxation, with the learned potential PET-MAD choosing the steps, 6 runs (80 to 81 atoms): 54 to 975 s each on 16 vCPUs (AMD EPYC, AMD EPYC 9755, Intel Xeon).", "r²SCAN+rVV10 single point, with a search for lower electronic states, 15 runs (80 to 81 atoms): 100 to 427 s each on 16 vCPUs (AMD EPYC, AMD EPYC 9755, Intel Xeon).", "r²SCAN+rVV10 relaxation of a molecule in the DFT code, with the learned potential PET-MAD choosing the steps (1 atoms): 75 s on 8 vCPUs (AMD EPYC).", "r²SCAN+rVV10 single point of a molecule in the DFT code, with a search for lower electronic states (1 atoms): 127 s on 8 vCPUs (AMD EPYC).", "r²SCAN+rVV10 search for saddles and their ends in the DFT code, with the learned potential PET-MAD choosing the steps, 2 runs (81 atoms): 5,276 to 10,181 s each on 16 vCPUs (Intel Xeon).", "search for the lowest product with the learned potential PET-MAD and D3(BJ) (81 atoms): 198 s on 16 vCPUs (AMD EPYC).", "first guesses at the step's saddles with the learned potential PET-MAD and D3(BJ) (81 atoms): 178 s on 16 vCPUs (AMD EPYC).", "relaxations with a learned potential, and not DFT (81 atoms): 19 s on one shared H100.", "checks of the proposed structures with the learned potential PET-MAD and D3(BJ) (81 atoms): 39 s on 8 vCPUs (AMD EPYC).", "rev-vdW-DF2 single point of a molecule in the DFT code, with a search for lower electronic states (1 atoms): 102 s on 8 vCPUs (AMD EPYC).", "RPBE single point of a molecule in the DFT code, with a search for lower electronic states (1 atoms): 35 s on 8 vCPUs (AMD EPYC).", "HSE06-D3(BJ) single point of a molecule in the DFT code, with a search for lower electronic states (1 atoms): 33 s on 8 vCPUs (AMD EPYC).", "rev-vdW-DF2 single point, with a search for lower electronic states, 2 runs (80 to 81 atoms): 73 to 231 s each on 16 vCPUs (AMD EPYC, AMD EPYC 9755).", "RPBE single point, with a search for lower electronic states, 2 runs (80 to 81 atoms): 45 to 144 s each on 16 vCPUs (AMD EPYC, Intel Xeon 6975P-C).", "HSE06-D3(BJ) single point, with a search for lower electronic states (80 atoms): 18 s on one H200.", "rev-vdW-DF2 single points on 5 structures in the DFT code, with a search for lower electronic states (81 atoms): 1,400 s on 16 vCPUs (Intel Xeon Platinum 8259CL).", "RPBE single points on 5 structures in the DFT code, with a search for lower electronic states (81 atoms): 679 s on 16 vCPUs (Intel Xeon).", "HSE06-D3(BJ) single points on 5 structures in the DFT code, with a search for lower electronic states (81 atoms): 127 s on one H100.", "r²SCAN+rVV10 force constants by finite differences in the DFT code, 10 runs (80 to 81 atoms): 1,221 to 3,645 s each on 16 vCPUs (AMD EPYC 9755, Intel Xeon, Intel Xeon 6975P-C).", "r²SCAN+rVV10 force constants by finite differences in the DFT code (1 atoms): 80 s on 8 vCPUs (AMD EPYC).", "HSE06-D3(BJ) single point, with a search for lower electronic states (81 atoms): 26 s on one H100.", "search for open lines to the bond with the learned potential PET-MAD and D3(BJ) (81 atoms): 788 s on 16 vCPUs (AMD EPYC).", "r²SCAN+rVV10 search for a direct attack in the DFT code, with the learned potential PET-MAD choosing the steps, 5 runs (81 atoms): 1,965 to 9,180 s each on 16 vCPUs (Intel Xeon).", "search for an intact product with the learned potential PET-MAD and D3(BJ) (81 atoms): 256 s on 16 vCPUs (AMD EPYC).", "rev-vdW-DF2 single points on 3 structures in the DFT code, with a search for lower electronic states (81 atoms): 559 s on 16 vCPUs (Intel Xeon).", "RPBE single points on 3 structures in the DFT code, with a search for lower electronic states (81 atoms): 361 s on 16 vCPUs (Intel Xeon).", "HSE06-D3(BJ) single points on 3 structures in the DFT code, with a search for lower electronic states (81 atoms): 78 s on one H100.", "single points of a molecule or a capped cluster in HSE06-D3(BJ), ωB97M-V, r²SCAN+rVV10, in a triple-zeta basis, in the DFT code, 5 runs (1 to 24 atoms): 4 to 485 s each on 8 vCPUs (AMD EPYC, AMD EPYC 9755, Intel Xeon)."]}